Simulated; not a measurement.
{"formula": "La8CoRh2Cu", "space_group": "P2/m", "property": "magnetic ground state among collinear orders", "method": {"name": "r²SCAN", "program": "dft", "known_error": "On metals of V to Ni other than oxides and halides in our tests, it told rightly whether a magnet has a net moment or is an antiferromagnet in 82 of 96, made strong magnets' net moments 14% too large on average, and gave moments to 13 of 22 that have no magnetic order. Its competing phases and elements may have used any of our builds. Put on one zero, their energies agreed within 0.13 meV per atom in nine of ten, but about one magnetic run in fifty ended in another state."}, "notes": ["The moments are spins alone, and a site's is that within a sphere whose radius is about 0.4 of its atom's shortest bond.", "The polarisation is averaged over about 0.1 eV.", "r²SCAN puts the magnetic metals Cr, Fe and Co too low in energy beside many of their compounds, so one that has been made can seem unstable, most of all where that element is among its competing phases."], "caution": "Some of these results are doubtful; see the notes after them.", "structure": {"cell": {"a": 6.29, "b": 8.7, "c": 6.89, "beta": 92.47}, "sites": [["La", "2m", 0.3746, 0, 0.7391], ["La", "2n", 0.3889, 0.5, 0.7353], ["La", "4o", 0.1102, 0.2317, 0.2413], ["Co", "1a", 0, 0, 0], ["Rh", "2l", 0.5, 0.2508, 0.5], ["Cu", "1b", 0, 0.5, 0]], "relaxed_in": "r²SCAN", "starting_structure": "a calculated one from the Alexandria database"}, "values": {"magnetic_order": "ferromagnetic", "kind_of_order_is_decided_in_this_method": true, "net_moment_μB_per_formula_unit": 0.51, "magnetisation_T": 0.016, "site_moments_μB": {"Co": 0.04}, "spin_polarisation_at_fermi_level_percent": 9, "list_of_orders": [{"order": "parallel spins", "energy_meV_per_magnetic_atom": 0}, {"order": "no moments", "energy_meV_per_magnetic_atom": 6.3}]}, "ground_state": {"method": "r²SCAN", "program": "dft", "energy_above_hull_meV_per_atom": 90}, "notes_on_the_results": {"notes": ["By their coarse meshes of k-points, the list's energies can be several meV off.", "DFT often gives a metal weak moments that the real one lacks, so this one's may not be real.", "This is the lowest state found from 11 collinear starts. The list's distances and energies, per Co, are from rougher runs with fewer k-points, on the structure relaxed from parallel spins. With the full k-points, and relaxed only where that promised a gain, the best other state lies 7.3 meV per Co higher. Most of the moment lies outside the spheres of the atoms that count as magnetic, so these energies aren't couplings between those atoms' spins."]}}